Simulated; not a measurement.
{"formula": "MnPd14Ge", "space_group": "Amm2", "property": "magnetic ground state among collinear orders", "method": {"name": "r²SCAN", "program": "dft", "known_error": "On metals of V to Ni other than oxides and halides in our tests, it told rightly whether a magnet has a net moment or is an antiferromagnet in 82 of 96, made strong magnets' net moments 14% too large on average, and gave moments to 13 of 22 that have no magnetic order. Its competing phases and elements may have used any of our builds. Put on one zero, their energies agreed within 0.13 meV per atom in nine of ten, but about one magnetic run in fifty ended in another state."}, "notes": ["The moments are spins alone, and a site's is that within a sphere whose radius is about 0.4 of its atom's shortest bond.", "A label such as Pd7 counts that element's sites, in the structure's order.", "Plain r²SCAN's moments in the antiferromagnetic metals that we tested were about right where the measured ones are large, but 1 to 2 μB too high where those are about 2 μB or less. Plain r²SCAN also gives moments, small or large, to many metals that have no magnetic order."], "caution": "Some of these results are doubtful; see the notes after them.", "structure": {"cell": {"a": 8.973, "b": 5.669, "c": 9.376}, "sites": [["Mn", "2a", 0, 0, 0], ["Pd", "2b", 0.5, 0, 0.1332], ["Pd", "2b", 0.5, 0, 0.6361], ["Pd", "4c", 0.2509, 0, 0.8169], ["Pd", "4c", 0.2525, 0, 0.3121], ["Pd", "4d", 0, 0.248, 0.2582], ["Pd", "4e", 0.5, 0.249, 0.3868], ["Pd", "8f", 0.2358, 0.2447, 0.5629], ["Ge", "2a", 0, 0, 0.4975]], "relaxed_in": "r²SCAN", "starting_structure": "a calculated one from the Alexandria database"}, "values": {"magnetic_order": "antiferromagnetic", "kind_of_order_is_decided_in_this_method": true, "net_moment_μB_per_formula_unit": 0.0, "site_moments_μB": {"Mn": [4.1, -4.1], "Pd7": [0.05, -0.05]}, "list_of_orders": [{"order": "the ground state's order (spins opposed in all of the Mn–Mn pairs at 5.48 Å and all at 8.97 Å)", "energy_meV_per_magnetic_atom": -9.6}, {"order": "spins opposed in all of the Mn–Mn pairs at 5.48 Å and none at 8.97 Å", "energy_meV_per_magnetic_atom": -8.3}, {"order": "parallel spins", "energy_meV_per_magnetic_atom": 0}, {"order": "spins opposed in half of the Mn–Mn pairs at 5.48 Å and all at 8.97 Å", "energy_meV_per_magnetic_atom": 6.0}]}, "ground_state": {"method": "r²SCAN", "program": "dft", "energy_above_hull_meV_per_atom": 55}, "notes_on_the_results": {"notes": ["By their coarse meshes of k-points, the list's energies can be several meV off.", "Spins are opposed in all of the Mn–Mn pairs at 5.48 Å and in none at 5.67 Å. The spins form alternating (102) layers, 4.2 Å apart.", "This is the lowest state found from six collinear starts. The list's distances and energies, per Mn, are from rougher runs with fewer k-points, on the structure relaxed from parallel spins. With the full k-points, and relaxed only where that promised a gain, this state lies 9.7 meV per Mn below parallel spins. Relaxing this order promised next to no gain, so its structure is the one to which the parallel start relaxed. The list leaves out further states, from +7.5 up."]}}